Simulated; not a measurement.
{"formula": "Tl3Ga9O2S13", "space_group": "P-6", "property": "elastic stiffness", "method": {"name": "r²SCAN, from the stresses under strains of about 1% with the atoms relaxed, at 0 K", "program": "dft", "known_error": "In our tests of r²SCAN on semiconductors and insulators without moments, the bulk modulus was typically 6% from the measured one (167 crystals), and the shear modulus 4%, mostly too high (57)."}, "notes": ["The constants are the independent ones, in Voigt's notation, with x along a and y in the plane of a and b.", "The first three moduli are a polycrystal's, as Hill's means of Reuss's and Voigt's bounds, and they give the sound speeds and the Debye temperature. The hydrostatic bulk modulus is a single crystal's, in the limit of zero pressure. The minimum conductivity is Cahill's estimate of what vibrations alone would carry in the same solid fully disordered, at high temperature, and isn't the crystal's.", "An elastically stable crystal can still have unstable vibrations.", "The values leave out spin–orbit coupling.", "The remaining notes are on the crystal's structure and ground state.", "The gap in r²SCAN is typically 20 to 30% too narrow, by our tests.", "With spin–orbit coupling a gap in r²SCAN is usually too narrow, so it needn't be nearer the real one than the gap without."], "structure": {"cell": {"a": 9.643, "c": 7.443}, "sites": [["Tl", "1a", 0, 0, 0], ["Tl", "1b", 0, 0, 0.5], ["Tl", "1c", "1/3", "2/3", 0], ["Ga", "3k", 0.072, 0.4566, 0.5], ["Ga", "6l", 0.4421, 0.2458, 0.2348], ["O", "2i", "2/3", "1/3", 0.2361], ["S", "1d", "1/3", "2/3", 0.5], ["S", "3j", 0.3616, 0.3337, 0], ["S", "3k", 0.3852, 0.3388, 0.5], ["S", "6l", 0.0222, 0.3176, 0.2453]], "relaxed_in": "r²SCAN", "starting_structure": "a calculated one from the Materials Project"}, "values": {"bulk_modulus_GPa": 38.5, "shear_modulus_GPa": 17.9, "young_modulus_GPa": 46.5, "poisson_ratio": 0.3, "elastically_stable": true, "elastic_constants_GPa": {"C11": 60.9, "C12": 31.6, "C13": 19.5, "C33": 84.0, "C44": 16.6}, "density_g_per_cm3": 4.68, "hydrostatic_bulk_modulus_GPa": 38.4, "bulk_modulus_bounds_GPa": [38.4, 38.6], "shear_modulus_bounds_GPa": [17.2, 18.6], "universal_anisotropy_index": 0.4, "bulk_over_shear_modulus": 2.15, "young_moduli_along_x_y_z_GPa": [43.4, 43.4, 75.8], "linear_compressibilities_along_x_y_z_per_TPa": [9.2, 9.2, 7.63], "longitudinal_sound_speed_km_per_s": 3.65, "transverse_sound_speed_km_per_s": 1.95, "mean_sound_speed_km_per_s": 2.18, "debye_temperature_K": 231, "minimum_lattice_thermal_conductivity_W_per_m_K": 0.53}, "ground_state": {"method": "r²SCAN", "program": "dft", "energy_above_hull_meV_per_atom": 7, "magnetic_order": "none"}, "run_times": {"this_property": ["r²SCAN relaxation in a fixed cell for the elastic constants, 5 runs (27 atoms, 36 k-points): from 18 s (3 steps) to 3.2 min (8 steps) on 16 vCPUs, summing to 6.1 min."]}}